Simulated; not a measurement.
{"formula": "LaTe", "space_group": "Fm-3m", "property": "relaxed structure and ground state", "method": {"name": "LAK", "program": "VASP 6.6.1", "in_general": "The crystal is relaxed with density functional theory in VASP, a plane-wave PAW code, using LAK, a meta-GGA functional, with spin. DFT starts from a learned potential's guess (PET-MAD or PET-OMat) where that lies near the starting structure, and from the starting structure too where the guess goes far. A few collinear magnetic orders are tried wherever a moment survives, and the relaxation keeps the starting symmetry unless such an order lowers it. All this is at 0 K, for perfectly ordered crystals, without zero-point energy, spin–orbit coupling, a Hubbard U or long-range dispersion forces. VASP gives the energies, forces and stresses, and our own optimiser moves the atoms and the cell, with the stress corrected for the finite cutoff."}, "values": {"volume_Å3_per_atom": 35.97, "density_g_per_cm3": 6.15, "formation_energy_eV_per_atom": -1.635, "band_gap_eV": 0.0, "magnetic_order": "none"}, "structure": {"cell": {"a": 6.602}, "sites": [["La", "4a", 0, 0, 0], ["Te", "4b", 0.5, 0.5, 0.5]], "relaxed_in": "LAK", "starting_structure": "a measured one from the Crystallography Open Database", "before_relaxation": {"space_group": "Fm-3m", "cell": {"a": 6.436}, "sites": [["La", "4a", 0, 0, 0], ["Te", "4b", 0.5, 0.5, 0.5]]}}, "measured": ["Measured at an unlisted temperature: a = 6.436 Å (Ramsey et al., Inorganic Chemistry 4, 1154, 1965; COD 4344351). The relaxed volume is 7.9% larger."], "notes_on_the_results": {"notes": ["Relaxed LaTe: space group Fm-3m, 2 atoms in the primitive cell, 35.97 Å³ per atom, 6.15 g/cm³", "Neighbours: La has 6 Te at 3.30 Å [LaTe₆ octahedron]. Te has 6 La at 3.30 Å.", "Formation energy: −1.635 eV per atom, from double hcp La (space group P6_3/mmc, antiferromagnetic in LAK, unlike the real metal) and trigonal Te (space group P3_121).", "Magnetism: no moments. No lower state came from starting with parallel spins.", "Band gap (LAK): none, so it is a metal. The density of states at the Fermi level, averaged over about 0.1 eV, is 0.75 per eV per atom."]}, "run_times": {"this_calculation": ["VASP, LAK single point, 3 runs (2 atoms, light settings): from 19 s (8×8×8 k-mesh) to 40 s (8×8×8 k-mesh, spin-polarised) on 4 vCPUs (Intel Xeon), summing to 83 s.", "The learned potential PET-OMat, finite-difference Hessian to precondition DFT's relaxation, 3 runs (2 atoms): 12 to 17 s each on 4 vCPUs (AMD EPYC), summing to 43 s.", "VASP, LAK relaxation, 3 runs (2 atoms): from 81 s (9×9×9 k-mesh, 3 steps) to 93 s (12×12×12 k-mesh, 3 steps) on 4 vCPUs (Intel Xeon), summing to 4.4 min.", "VASP, LAK single point with band energies (2 atoms, 9×9×9 k-mesh, bands at 68 k-points): 57 s on 4 vCPUs (Intel Xeon).", "Together these used 30 vCPU-minutes."]}}